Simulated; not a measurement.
{"series": "Rh(C2H4)F5*, on the clean faces of conductors", "what_changes": "the face", "about": "These values are gathered from the members' own records, and the series may have further members that aren't given here. A pair of members is compared in the methods that have both. The methods disagree on it if two put it in opposite orders, each by more than any stated margin, and it's otherwise too close to tell if one is within that margin. Signs are counted likewise. A percentage is null where the mean size is within the margin. Agreement between methods doesn't show that they're right.", "quantities": [{"quantity": "the energy of Rh(solid) + 2 CH4(g) + 5 HF(g) → Rh(C2H4)F5* + 4.5 H2(g), in eV", "methods_and_checks": ["Plane-wave PAW DFT. rev-vdW-DF2 made the structures and vibrations, from starts that learned potentials proposed, and r²SCAN+rVV10, optB88-vdW and RPBE are single points on those structures. optB88-vdW is close kin to rev-vdW-DF2, so their agreement shows little, and RPBE has no dispersion, so it binds large fragments too weakly. A star marks what is adsorbed. Each fragment is alone in its cell on a clean face, where a film that grows is crowded and rough. Energies are electronic, with no zero-point energy unless they say so. Against 9 binding energies of H, O and small molecules on Ru, Rh and Ir, derived from measurements, the mean absolute error was 0.33 eV (29% of the mean size) in rev-vdW-DF2, 0.49 (43%) in r²SCAN+rVV10, 0.33 (29%) in optB88-vdW and 0.29 (25%) in RPBE. In rev-vdW-DF2, all of them were too strong. RPBE's error is mostly that of NH₃ and two alkanes, which it binds too weakly or not at all. In rev-vdW-DF2, 7 differences between them of over 0.2 eV (0.61 on average) were 25% off, and 100% had the right sign. So rev-vdW-DF2 missed our pass mark (0.2 eV and 25%, with differences under 50% off and 85% right in sign). Trends between faces are barely tested. No measured case had a halogen, a precursor or a large ligand, or was on Mo or a compound. In all 26 whole reactions that were checked against tabulated enthalpies (of metal halides, carbonyls and RuO₄), all four methods put the way from the gaseous precursor to the film too far uphill, by a mean 1.6 to 1.9 eV a molecule (47% to 57% of the mean size). Their spread doesn't show this error, and how it's shared among the steps is unknown."], "members": [{"member": "Rh(111)", "note": "In DFT 2 of its 4 starts didn't stay whole, and the lowest of those became Rh(C2H4)F4* + F*, so this minimum may be a high and short-lived one, whose energy is no guide to how strongly the face binds it.", "rev-vdW-DF2": 3.45, "r²SCAN+rVV10": 2.84, "optB88-vdW": 2.87, "RPBE": 4.99}, {"member": "RhAl(110)", "note": "In DFT 2 of its 5 starts didn't stay whole, and the lowest of those became Rh(C2H4)F3* + 2 F*, so this minimum may be a high and short-lived one, whose energy is no guide to how strongly the face binds it.", "rev-vdW-DF2": 1.83, "r²SCAN+rVV10": 1.44, "optB88-vdW": 1.12, "RPBE": 3.39}], "agreement": {"margin": 0.05, "all methods but RPBE": {"on_each_member's_sign": {"agree": 2, "disagree": 0}, "on_each_pair's_order": {"agree": 1, "disagree": 0}}, "all methods": {"on_each_member's_sign": {"agree": 2, "disagree": 0}, "on_each_pair's_order": {"agree": 1, "disagree": 0}}, "r²SCAN+rVV10 against rev-vdW-DF2": {"on_each_member's_sign": {"agree": 2, "disagree": 0}, "on_each_pair's_order": {"agree": 1, "disagree": 0}, "mean_difference": -0.5, "mean_absolute_difference_as_percent_of_the_mean_size": 18.9, "mean_absolute_difference_in_changes_between_members_as_percent_of_their_mean_size": 13.6}, "optB88-vdW against rev-vdW-DF2": {"on_each_member's_sign": {"agree": 2, "disagree": 0}, "on_each_pair's_order": {"agree": 1, "disagree": 0}, "mean_difference": -0.645, "mean_absolute_difference_as_percent_of_the_mean_size": 24.4, "mean_absolute_difference_in_changes_between_members_as_percent_of_their_mean_size": 8.0}, "RPBE against rev-vdW-DF2": {"on_each_member's_sign": {"agree": 2, "disagree": 0}, "on_each_pair's_order": {"agree": 1, "disagree": 0}, "mean_difference": 1.55, "mean_absolute_difference_as_percent_of_the_mean_size": 58.7, "mean_absolute_difference_in_changes_between_members_as_percent_of_their_mean_size": 1.2}}}]}